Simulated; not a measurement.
{"formula": "MgAl2O4", "space_group": "R3m", "property": "refractive index and optical absorption", "method": {"name": "r²SCAN by independent particles, moved to HSE06's gap, without excitons, local fields, phonons or spin–orbit coupling", "program": "dft", "known_error": "In our tests on 54 crystals with direct gaps over 1.2 eV, it missed the refractive index measured below the gap by 3% on average, while Abbe numbers were about a quarter too high, and absorption near the edge was often only half the measured."}, "notes": ["The onsets share the error of HSE06's gap. In our tests on 19 crystals other than halides to which it gave over 6 eV, HSE06 missed the measured gap, mostly an edge of absorption, by 0.65 eV on average, and was usually too narrow.", "The remaining notes are on the crystal's structure and ground state.", "The gap in r²SCAN is typically 20 to 30% too narrow, by our tests."], "values": {"refractive_index_at_long_wavelengths": 1.67, "electronic_permittivity": 2.78, "refractive_index_at_589_nm": 1.68, "birefringence_at_long_wavelengths": 0.0, "birefringence_at_589_nm": 0.0, "abbe_number": 78, "onset_of_direct_absorption_at_1_per_μm_eV": 6.8, "onset_above_band_gap_eV": 0.14, "onset_of_direct_absorption_at_10_per_μm_eV": 7.67, "direct_absorption_at_589_nm_per_μm": 0, "efficiency_of_an_ideal_solar_cell_0.5_μm_thick_by_direct_absorption_percent": 0.0}, "measured": ["Measured on MgAl2O4 (Fd-3m): electronic permittivity 3 (from n squared).", "Measured on MgAl2O4 (Fd-3m): electronic permittivity 2.96 (square of refractive index).", "Measured on MgAl2O4 (cubic spinel, Fd-3m): refractive index 1.72 (ceramic).", "Measured on MgAl2O4 (spinel, Fd-3m): refractive index 1.72 (visible light)."], "structure": {"cell": {"a": 5.714, "c": 56.018}, "sites": [["Mg", "3a", 0, 0, 0], ["Mg", "3a", 0, 0, 0.0605], ["Mg", "3a", 0, 0, 0.2493], ["Mg", "3a", 0, 0, 0.3112], ["Mg", "3a", 0, 0, 0.4044], ["Mg", "3a", 0, 0, 0.4989], ["Mg", "3a", 0, 0, 0.5618], ["Mg", "3a", 0, 0, 0.8117], ["Al", "3a", 0, 0, 0.1558], ["Al", "3a", 0, 0, 0.6554], ["Al", "3a", 0, 0, 0.7496], ["Al", "3a", 0, 0, 0.9056], ["Al", "9b", 0.1645, 0.8355, 0.1139], ["Al", "9b", 0.164, 0.836, 0.3634], ["Al", "9b", 0.1664, 0.8336, 0.8639], ["Al", "9b", 0.1666, 0.8334, 0.6139], ["O", "3a", 0, 0, 0.0961], ["O", "3a", 0, 0, 0.2145], ["O", "3a", 0, 0, 0.3453], ["O", "3a", 0, 0, 0.4635], ["O", "3a", 0, 0, 0.5962], ["O", "3a", 0, 0, 0.7174], ["O", "3a", 0, 0, 0.8463], ["O", "3a", 0, 0, 0.9648], ["O", "9b", 0.146, 0.854, 0.6774], ["O", "9b", 0.1484, 0.8516, 0.9274], ["O", "9b", 0.149, 0.851, 0.1774], ["O", "9b", 0.1631, 0.8369, 0.4282], ["O", "9b", 0.1795, 0.8205, 0.0481], ["O", "9b", 0.1849, 0.8151, 0.2999], ["O", "9b", 0.1848, 0.8152, 0.5501], ["O", "9b", 0.1857, 0.8143, 0.8004]], "relaxed_in": "r²SCAN", "starting_structure": "a calculated one from the Materials Project"}, "ground_state": {"method": "r²SCAN", "program": "dft", "energy_above_hull_meV_per_atom": 7, "magnetic_order": "none"}, "notes_on_the_results": {"notes": ["Every transition is moved up by 1.00 eV, which makes the least direct gap 6.66 eV, as in HSE06. That is also its band gap.", "The transition across r²SCAN's least direct gap, at Γ, is allowed: its Kane energy 2|p|²/m is 1.31 eV, as a mean over polarisations (2.0 across c and 0.00 along c). That is summed over the 2 transitions within about 0.03 eV of the lowest.", "Some polarisation reaches 1 per μm at 6.73 eV, and at 7.00 eV all of them do, a spread of 0.27 eV. By axis, it is first reached at 6.73 eV across c and 7.00 eV along c. In between, the strongest absorption falls back to 1.4 per μm, at 6.92 eV.", "Up to 14 eV, the mean ε₂, smoothed by 0.1 eV, has a peak of 3.3 at 11.9 eV.", "The remaining notes are on the crystal's structure and ground state.", "The crystal lies 7 meV per atom above another structure of this formula, a measured one (COD 9005807) in space group Fd-3m."]}, "run_times": {"this_property": ["HSE06 single point with band energies (56 atoms, 16 k-points, bands at 3 k-points): 96 s on 16 vCPUs (AMD EPYC).", "r²SCAN single point with independent-particle optics (56 atoms, 49 k-points, 299 bands, k·p interpolation between the k-points): 48 s on 16 vCPUs (AMD EPYC).", "r²SCAN single point with independent-particle optics (56 atoms, 49 k-points, 1 k-point for the optics, 96 empty bands): 29 s on 16 vCPUs (AMD EPYC).", "Together these used 46 vCPU-minutes."]}}